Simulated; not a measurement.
{"formula": "MnCoRh6", "space_group": "P4/mmm", "property": "relaxed structure and formation energy", "method": {"name": "r²SCAN", "program": "dft", "known_error": "On magnetic metals in our tests, it missed measured formation enthalpies by 0.08 eV per atom and volumes by 2% on average. Its competing phases and elements may have used any of our builds. Put on one zero, their energies agreed within 0.13 meV per atom in nine of ten, but about one magnetic run in fifty ended in another state."}, "notes": ["A learned potential took the relaxation's first steps, and DFT finished it. No distortion of lower symmetry was looked for, except any that an order of spins or orbitals brings, so the crystal may be unstable against one.", "The hull is built from a list of measured and predicted phases of these elements, in the same method. Most of those were relaxed by a learned potential and then loosely by DFT, which in a few left the potential's cell as it was.", "In our tests the cohesive energies of 22 transition metals missed by 0.4 eV per atom on average, and a compound carries its elements' errors in proportion.", "The states at the Fermi level are averaged over about 0.1 eV.", "A label such as Rh1 counts that element's sites, in the structure's order.", "The formation energy is relative to antiferromagnetic δ-Mn (lower in r²SCAN than its usual form), ferromagnetic fcc Co (lower in r²SCAN than its usual form) and fcc Rh.", "Our list of phases has no other structure of this formula, so none was compared.", "r²SCAN puts the magnetic metals Cr, Fe and Co too low in energy beside many of their compounds, so one that has been made can seem unstable, most of all where that element is among its competing phases. In our tests, the formation energies of CoSb, Co₂P, Zr₂Co, HfCo₂, FeGe, FeSi and Cr₃Si lay about 0.1 to 0.2 eV per atom above measured ones, but those of Pt's alloys with Cr or Fe (CrPt₃, FePt, FePt₃ and Fe₃Pt) lay about as far below.", "r²SCAN can give a metal moments that are too large, or that the real one lacks, and can choose the wrong order."], "values": {"formation_energy_eV_per_atom": -0.1, "energy_above_hull_meV_per_atom": 29, "cohesive_energy_eV_per_atom": 5.17, "band_gap_eV": 0.0, "states_at_fermi_level_per_eV_per_atom": 1.07, "unenhanced_sommerfeld_coefficient_mJ_per_K2_per_mol_of_atoms": 2.52, "density_g_per_cm3": 11.3, "volume_Å3_per_atom": 13.43, "magnetic_order": "antiferromagnetic", "kind_of_order_is_decided_in_this_method": true, "net_moment_μB_per_formula_unit": 0.0, "dimensions_of_bonding": 3, "is_polar": false, "nearest_neighbours_Å": {"Rh–Rh": 2.64, "Co–Rh": 2.65, "Mn–Rh": 2.67}, "neighbours": {"Mn": "12 Rh (4 at 2.67 and 8 at 2.68 Å) [cuboctahedron]", "Co": "12 Rh (8 at 2.65 and 4 at 2.67 Å) [cuboctahedron]", "Rh1": "8 Rh at 2.67 Å, 2 Mn at 2.67 Å and 2 Co at 2.67 Å [cuboctahedron]", "Rh2": "8 Rh (2 at 2.64, 4 at 2.67 and 2 at 2.70 Å), 2 Co at 2.65 Å and 2 Mn at 2.68 Å [cuboctahedron]"}, "shortest_distances_of_other_pairs_Å": {"Mn–Mn": 3.77, "Co–Co": 3.77, "Mn–Co": 3.77}, "lowest_mixture_of_other_formulas": [{"formula": "MnRh7", "space_group": "Fm-3m", "share_of_atoms": 0.691, "formation_energy_eV_per_atom": -0.129, "structure_is_by_analogy": true}, {"formula": "Co7Rh6", "space_group": "R-3m", "share_of_atoms": 0.232, "formation_energy_eV_per_atom": -0.029, "structure_is_from": "our own calculations"}, {"formula": "MnRh", "space_group": "Pm-3m", "share_of_atoms": 0.077, "formation_energy_eV_per_atom": -0.42, "structure_is_from": "the Materials Project"}], "energy_above_that_mixture_meV_per_atom": 29}, "structure": {"cell": {"a": 5.337, "c": 3.772}, "sites": [["Mn", "1a", 0, 0, 0], ["Co", "1c", 0.5, 0.5, 0], ["Rh", "2f", 0, 0.5, 0], ["Rh", "4k", 0.253, 0.253, 0.5]], "relaxed_in": "r²SCAN", "before_relaxation": {"source": "a calculated one from the Alexandria database", "space_group": "P4/mmm", "cell": {"a": 5.369, "c": 3.815}, "sites": [["Mn", "1a", 0, 0, 0], ["Co", "1c", 0.5, 0.5, 0], ["Rh", "2f", 0, 0.5, 0], ["Rh", "4k", 0.2521, 0.2521, 0.5]]}}, "run_times": {"relaxation_and_ground_state": ["The learned potential PET-OMat, first guess at the structure, which DFT may not use (8 atoms): 7 s on 4 vCPUs (AMD EPYC).", "r²SCAN single point, 6 runs (spin-polarised): from 10 s (8 atoms, 90 k-points) to 30 s (8 atoms, 784 k-points) on 4 vCPUs (AMD EPYC), summing to 2.2 min.", "r²SCAN single point, 7 runs (spin-polarised): from 14 s (16 atoms, 216 k-points, light settings) to 23 s (16 atoms, 392 k-points) on 16 vCPUs (AMD EPYC), summing to 2.2 min.", "r²SCAN relaxation, 2 runs (spin-polarised): 12 s (8 atoms, 350 k-points, 6 steps) and 20 s (16 atoms, 245 k-points, 4 steps) on 16 vCPUs (AMD EPYC).", "r²SCAN single point with band energies (16 atoms, 392 k-points, bands at 100 k-points, spin-polarised): 40 s on 16 vCPUs (AMD EPYC).", "Together these used 63 vCPU-minutes."]}}